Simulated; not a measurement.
{"formula": "TaVRh", "space_group": "P4mm", "property": "plasma frequency and Fermi velocity", "method": {"name": "r²SCAN", "program": "The DFT code and BoltzTraP2 26.3.1", "known_error": "In our tests on 28 metals, its plasma frequencies missed the measured ones by 13% in the median and were mostly too high, most of all in the magnets Fe and FeSn, at 1.7 and 2.6 times the measured."}, "notes": ["BoltzTraP2 interpolated the bands from 1360 irreducible k-points. The sums over the Fermi surface are at 300 K, without spin–orbit coupling. The plasma frequency is Drude's, unscreened. All electrons are taken to have one mean free path λ, which isn't calculated. Correlations that make electrons heavier are left out."], "structure": {"cell": {"a": 2.946, "c": 10.306}, "sites": [["Ta", "1a", 0, 0, 0], ["Ta", "1a", 0, 0, 0.3562], ["V", "1a", 0, 0, 0.6636], ["V", "1b", 0.5, 0.5, 0.5207], ["Rh", "1b", 0.5, 0.5, 0.1886], ["Rh", "1b", 0.5, 0.5, 0.8121]], "relaxed_in": "r²SCAN", "starting_structure": "a calculated one from the Alexandria database"}, "values": {"plasma_frequency_eV": 4.14, "rms_fermi_velocity_1e5_m_per_s": 3.9, "resistivity_times_mean_free_path_1e-16_ohm_m2": 12.5, "lowest_plasma_frequency_eV": 2.05, "highest_plasma_frequency_eV": 4.86, "resistivity_times_mean_free_path_along_best_axis_1e-16_ohm_m2": 9.02, "resistivity_times_mean_free_path_along_worst_axis_1e-16_ohm_m2": 55.9}, "ground_state": {"method": "r²SCAN", "program": "dft", "energy_above_hull_meV_per_atom": 67, "magnetic_order": "none"}, "notes_on_the_results": {"notes": ["The plasma frequency is 4.86 eV in the ab plane and 2.05 along c, with a root mean square of 4.14.", "The resistivity times λ is 9.02 × 10⁻¹⁶ Ω m² in the ab plane and 55.9 along c, with a harmonic mean of 12.5."]}, "run_times": {"this_property": ["r²SCAN single point with band energies, 5 runs (6 atoms, 484 k-points): from 17 s (bands at 90 k-points) to 53 s (bands at 320 k-points) on 4 vCPUs, summing to 3.2 min.", "r²SCAN single point with band energies, 2 runs (6 atoms, 484 k-points): 25 s (bands at 540 k-points) and 43 s (bands at 1,360 k-points) on 16 vCPUs (AMD EPYC).", "BoltzTraP2, band interpolation and Boltzmann transport, 4 runs (6 atoms, 8 bands): from 5 s (90 irreducible k-points) to 18 s (1,360 irreducible k-points) on 4 vCPUs (Intel Xeon), summing to 37 s.", "Together these used 34 vCPU-minutes."]}}